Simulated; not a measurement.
{"formula": "AgBSe2", "space_group": "I-42d", "property": "lattice thermal conductivity", "of": {"temperature_K": 600}, "method": {"name": "the phonons' Boltzmann equation by relaxation times, with three-phonon and isotope scattering, and wave-like tunnelling between branches, on forces from r²SCAN", "program": "The DFT code and phono3py 4.13, with our own scripts for the force constants", "known_error": "In our tests near 300 K, some in PBEsol, crystals that were too anharmonic for this method or had imaginary modes came out at 0.3 to 4 times the measured value."}, "notes": ["The crystal is taken as perfectly ordered, and any mixing of its elements on one kind of site, as in a solid solution, would usually lower the conductivity, and greatly if their masses differ widely.", "Wavevectors q are in the reciprocal axes of the conventional cell.", "The remaining notes are on the crystal's structure and ground state.", "r²SCAN puts Cu's and Ag's filled d levels too high, so such a compound's gap is typically 0.6 to 1.1 eV too narrow, and can close."], "caution": "Some of these results are doubtful; see the notes after them.", "structure": {"cell": {"a": 5.79, "c": 9.119}, "sites": [["Ag", "4a", 0, 0, 0], ["B", "4b", 0, 0, 0.5], ["Se", "8d", 0.3302, 0.25, 0.125]], "relaxed_in": "r²SCAN", "starting_structure": "a calculated one from the Alexandria database"}, "values": {"conductivity_W_per_m_K": null}, "ground_state": {"method": "r²SCAN", "program": "dft", "energy_above_hull_meV_per_atom": 54, "magnetic_order": "none"}, "notes_on_the_results": {"notes": ["The conductivity isn't settled, since the fitted force constants give imaginary phonons, among them a long sound wave of 3i cm⁻¹ at q = (0, 0, 1/7) (in the Brillouin zone of I-42d), moving the atoms mostly perpendicular to c, with 52% of its kinetic energy on Se and 45% on Ag, which may be the fit's error or a real instability.", "With the imaginary modes simply left out, phono3py gives 0.90 W/(m K) at 600 K, as a mean over directions, with principal values from 0.70 to 1.00. That is by relaxation times and tunnelling, and without four-phonon scattering. It may be far off, and counts as no value. In our test in DFT, five real crystals with modes of up to 110i cm⁻¹ came out at 0.3 to 1.9 times their measured conductivities.", "A separate calculation of its harmonic spectrum, by frozen waves, found no imaginary mode at its own wavevectors."]}, "run_times": {"this_property": ["Drawing of randomly displaced supercells: 1 s on 4 vCPUs (AMD EPYC).", "r²SCAN single point, 60 runs: from 8 s (40 atoms, 9 k-points) to 19 s (40 atoms, 16 k-points) on 16 vCPUs (AMD EPYC), summing to 12 min.", "r²SCAN single point, 84 runs: from 13 s (24 atoms, 12 k-points) to 33 s (40 atoms, 2×2×2 k-mesh) on 4 vCPUs (AMD EPYC), summing to 32 min.", "r²SCAN DFPT permittivity and Born charges with their ground state (8 atoms, 5×5×5 k-mesh, further k-points of its own for the field's response): 13 s on 16 vCPUs (AMD EPYC).", "phono3py, harmonic phonons, after a fit of force constants to given forces (8 atoms, 1,134 q-points): 25 s on 16 vCPUs (Intel Xeon).", "phono3py, phonon Boltzmann transport by relaxation times with three-phonon scattering, after a fit of force constants to given forces (8 atoms, 1,134 q-points): 69 s on 16 vCPUs (AMD EPYC).", "Together these used 5.9 vCPU-hours."]}}